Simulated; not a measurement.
{"formula": "In12GaSn3", "space_group": "P4/mmm", "property": "Bader charges", "method": {"name": "r²SCAN, with Bader's analysis of the density", "program": "our DFT code", "known_error": "In our tests on over 100 crystals, our DFT code's and VASP's mean charges of an element differed by 0.01 e in the median, and by about 0.3 e at most, in perchlorates, where our DFT code's match a calculation with all the electrons."}, "notes": ["Sites are numbered by element in the order of the structure's list, and are given only where an element's atoms differ by 0.05 e or more.", "A Bader charge is not an oxidation state: in a salt it's usually smaller, and in an alloy it also counts how the atoms share the space.", "Our own script averages the atoms' charges, and gives any maximum of the density on a bond between two like atoms of a non-metal or metalloid to those atoms.", "Electrons between the atoms, as in an electride, count as an atom's unless the density has a maximum there.", "The values leave out spin–orbit coupling.", "The remaining notes are on the crystal's structure and ground state.", "r²SCAN puts grey tin, the reference for Sn, about 0.1 eV per atom too far below white tin, the metal (against the real difference in Mehl et al., arXiv:2010.07168). So a metal's formation energy can be about 0.1 eV too high for each Sn atom, as our fit to measured intermetallics also finds, with a wide scatter. That changes its energy above the hull only where elemental Sn is a competing phase."], "structure": {"cell": {"a": 4.459, "c": 20.993}, "sites": [["In", "1a", 0, 0, 0], ["In", "1b", 0, 0, 0.5], ["In", "2g", 0, 0, 0.2445], ["In", "4i", 0, 0.5, 0.118], ["In", "4i", 0, 0.5, 0.3724], ["Ga", "1c", 0.5, 0.5, 0], ["Sn", "1d", 0.5, 0.5, 0.5], ["Sn", "2h", 0.5, 0.5, 0.245]], "relaxed_in": "r²SCAN", "starting_structure": "a calculated one from the Alexandria database"}, "values": {"mean_charges_e": {"In": 0.05, "Ga": -0.15, "Sn": -0.16}, "charges_of_unlike_sites_e": {"In1": 0.07, "In2": 0.09, "In3": 0.09, "In4": 0.04, "In5": 0.04}, "mean_basin_volumes_Å3": {"In": 25.7, "Ga": 23.0, "Sn": 28.8}}, "ground_state": {"method": "r²SCAN", "program": "our DFT code", "energy_above_hull_meV_per_atom": 74, "magnetic_order": "none"}, "run_times": {"this_property": ["Our DFT code, r²SCAN single point with Bader charges (16 atoms, 484 k-points): 29 s on 16 vCPUs (AMD EPYC)."]}}